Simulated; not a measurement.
{"formula": "HgNiF6", "space_group": "R-3", "property": "refractive index and optical absorption", "method": {"name": "r²SCAN+U by independent particles, moved to HSE06's gap, without excitons, local fields, phonons or spin–orbit coupling", "program": "dft"}, "notes": ["If p, d or f levels of Hg form a band edge, spin–orbit coupling mixes them, which can brighten a weak or forbidden transition, though not one that parity forbids.", "The onsets share the error of HSE06's gap. In our tests on eight compounds of Cr, Fe, Co or Ni without moments, HSE06's gap was always wider than the measured one, by 0.5 to 2.3 eV, about as much as it lay above plain r²SCAN's.", "Coordinates of k are in the reciprocal axes of the conventional cell.", "The remaining notes are on the crystal's structure and ground state.", "In a compound of low-spin Fe, Co or Ni without moments, the gap in r²SCAN+U can be too wide as well as too narrow."], "caution": "Some of these results are doubtful; see the notes after them.", "structure": {"cell": {"a": 4.999, "c": 13.951}, "sites": [["Hg", "3a", 0, 0, 0], ["Ni", "3b", 0, 0, 0.5], ["F", "18f", 0.0302, 0.3042, 0.4262]], "relaxed_in": "r²SCAN+U (U = 2.4 eV on Ni)", "starting_structure": "a calculated one, made by putting other elements into a structure from the Materials Project or the Crystallography Open Database and relaxing it with the learned potential PET-OMat"}, "values": {"refractive_index_at_long_wavelengths": 1.95, "electronic_permittivity": 3.8, "refractive_index_at_589_nm": 2.07, "refractive_index_at_589_nm_by_polarisation": {"across c": 2.05, "along c": 2.1}, "birefringence_at_long_wavelengths": 0.035, "birefringence_at_589_nm": 0.047, "abbe_number": 9.8, "onset_of_direct_absorption_at_1_per_μm_eV": 3.4, "onset_above_band_gap_eV": 0.06, "onset_of_direct_absorption_at_10_per_μm_eV": 3.57, "direct_absorption_at_589_nm_per_μm": 0, "efficiency_of_an_ideal_solar_cell_0.5_μm_thick_by_direct_absorption_percent": 1.7}, "ground_state": {"method": "r²SCAN+U", "program": "dft", "energy_above_hull_meV_per_atom": 0, "magnetic_order": "none"}, "notes_on_the_results": {"notes": ["The shift to HSE06's gap, of 1.41 eV, is probably set by d or f levels. It would then be false for the other transitions, and this spectrum far from the real one.", "Every transition is moved up by 1.41 eV, which makes the least direct gap 3.35 eV, as in HSE06. That is also its band gap.", "The transition across r²SCAN+U's least direct gap, at the zone-boundary point k = (0, 0.5, 1), is forbidden or nearly so: its Kane energy 2|p|²/m is under 0.01 eV. No transition at that point up to 3.0 eV higher has a mean Kane energy of 1 eV.", "The polarisations' onsets lie close together: their spread, from where one reaches 1 per μm to where all do, is 0.01 eV.", "Up to 10 eV, the mean ε₂, smoothed by 0.1 eV, has peaks of 8.2 at 3.9 eV, 4.0 at 5.2 eV, 5.1 at 6.0 eV and 3.3 at 7.3 eV.", "Spin–orbit coupling, which is left out, narrows the band gap by 0.05 eV, and may move the onsets by as much.", "If this gap lies between the filled and the empty d levels of Ni, HSE06 may overstate it, since in pyrite it sets such levels over 1 eV farther apart than GW does (Zhang and Jiang, 2021, Front. Chem. 9, 747972). The onsets would then be too high, and the index too low."], "on_the_method": {"known_error": "In our test on pyrite, in which so large a shift was set by d levels, this method put the edge of absorption over 1 eV too high."}}, "run_times": {"this_property": ["HSE06 single point with band energies (8 atoms, 98 k-points, bands at 2 k-points): 12 s on 16 vCPUs (AMD EPYC).", "r²SCAN+U single point with independent-particle optics (8 atoms, 432 k-points, 69 bands, k·p interpolation between the k-points): 47 s on 4 vCPUs (Intel Xeon).", "r²SCAN+U single point with independent-particle optics (8 atoms, 432 k-points, 1 k-point for the optics, 17 empty bands): 29 s on 4 vCPUs (Intel Xeon).", "Together these used 8.3 vCPU-minutes."]}}